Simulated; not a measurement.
{"formula": "TlEr2Cu3S5", "space_group": "Cmcm", "property": "electronic permittivity and Born charges", "method": {"name": "HSE06 perturbation theory, with the ions held, on the structure from r²SCAN", "program": "our DFT code", "known_error": "In our tests of HSE06 on 19 crystals without moments, the electronic permittivity was typically 2% from the measured one, and at worst 35% too low, but no tested crystal had 4f in the core."}, "notes": ["The structure's stability wasn't tested in HSE06.", "The values leave out spin–orbit coupling.", "The remaining notes are on the crystal's structure and ground state.", "Er is calculated as trivalent, with its 4f electrons held in the core, so their moment and levels are left out. Its PAW file is pslibrary's, regenerated with an added f projector that was set by agreement with VASP.", "r²SCAN puts Cu's and Ag's filled d levels too high, so such a compound's gap is typically 0.6 to 1.1 eV too narrow, and can close.", "The ground state's values with spin–orbit coupling are our DFT code's without it, plus the changes that VASP finds in r²SCAN, since our DFT code can't add it with our PAW files that hold 4f electrons in the core."], "caution": "Some of these results are doubtful; see the notes after them.", "structure": {"cell": {"a": 3.896, "b": 13.742, "c": 16.3}, "sites": [["Tl", "4c", 0, 0.0697, 0.25], ["Er", "8f", 0, 0.1922, 0.5935], ["Cu", "4c", 0, 0.3527, 0.25], ["Cu", "8f", 0, 0.4172, 0.5376], ["S", "4c", 0, 0.7606, 0.25], ["S", "8f", 0, 0.1673, 0.0699], ["S", "8f", 0, 0.4386, 0.1143]], "relaxed_in": "r²SCAN", "starting_structure": "a calculated one from the Materials Project"}, "values": {"electronic_permittivity": null, "refractive_index": null, "principal_refractive_indices": null, "birefringence": null, "reflectance_below_the_gap": null, "electronic_polarisability_Å3_per_formula_unit": null, "electronic_permittivity_tensor": null, "born_charges_e": null}, "ground_state": {"method": "r²SCAN", "program": "our DFT code", "energy_above_hull_meV_per_atom": 0, "magnetic_order_without_4f_moments": "none"}, "notes_on_the_results": {"notes": ["The numbers that follow are only as calculated, and are too unsure to count as results. The response to a field didn't converge with the k-points of our usual mesh, and a run on a finer one gave no result.", "Electronic permittivity ε∞, with the ions held: 6.72 along a, 6.77 along b and 7.29 along c, with a mean of 6.92. Well below the gap and above the vibrations, the mean gives a refractive index of 2.631, and the birefringence is 0.108.", "Born charges in e, as means over directions, with their range over an element's sites: Tl +2.20, Er +3.90, Cu +0.76 to +0.78, S −2.57 to −2.42."]}, "run_times": {"this_property": ["Our DFT code, HSE06 single point (22 atoms, 12 k-points): 69 s on 16 vCPUs (AMD EPYC).", "Our DFT code, HSE06 DFPT permittivity and Born charges with their ground state (22 atoms, 12 k-points): 21 min on 32 vCPUs (AMD EPYC).", "Our DFT code, r²SCAN DFPT permittivity and Born charges with their ground state, 2 runs (22 atoms): 2.4 min (12 k-points) and 11 min (48 k-points, 384-point k-mesh for the field's response in a reduced basis) on 16 vCPUs (AMD EPYC).", "Our DFT code, HSE06 DFPT permittivity and Born charges with their ground state, unfinished (22 atoms, 40 k-points): 10 h on 32 vCPUs (AMD EPYC).", "Together these used 335 vCPU-hours."]}}